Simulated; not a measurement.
{"formula": "Sr2LuIrO6", "space_group": "P2_1/c", "property": "lattice thermal conductivity", "of": {"temperature_K": 600}, "method": {"name": "the phonons' Boltzmann equation with three-phonon, four-phonon and isotope scattering but none by electrons or spins, and wave-like tunnelling between branches, on forces from r²SCAN", "program": "The DFT code, phono3py 4.13 and FourPhonon 1.3, with our own scripts for the force constants", "known_error": "In our test on six metals, against the lattice's part in published calculations that have the electrons' scattering, three came within 15% and three were about 2 to 4 times too high, and four carbides and nitrides that we checked for their high values were 4 to 9 times too high."}, "notes": ["The crystal is taken as perfectly ordered, and any mixing of its elements on one kind of site, as in a solid solution, would usually lower the conductivity, and greatly if their masses differ widely.", "The conductivity is a mean over directions, for the perfect lattice as it is at 0 K, whether or not that survives to this temperature.", "The force constants were fitted to the forces in 70 randomly displaced supercells, without the long-range forces of Born charges, which need a gap.", "The forces are those of the ferromagnetic state that was calculated, at 0 K. Heat that the spins carry is left out, and so is their scattering of phonons. That scattering would lower the lattice's part, above all where the spins are disordered.", "In r²SCAN the crystal has no gap, or one of under 0.1 eV. Heat that electrons carry, which is most of a good metal's, is left out, and so is their scattering of phonons. In our test, InAs, InSb and black phosphorus, whose calculated gaps are under 0.1 eV, came within 13% of their measured conductivities. Cu, TiC and θ-TaN came within 15% of the lattice's part in published calculations that have that scattering, but W was 4 times as high. Al was about 2 to 3.5 times as high as published even without it. TiN, HfN, TaC and NbC, which were checked for their high values, were 4 to 9 times as high as published lattice parts.", "The strongest bonds set the cubic forces' share, which says little of a loosely held atom.", "The carriers' medians are weighted by the heat that each mode carries, and that of the free path needn't be the product of the other two. These medians follow whichever modes still carry the heat, so more scattering can raise them.", "Branches are counted from the lowest at each wavevector.", "The phonons' mesh has 405 wavevectors, and a listed mode's share of the heat is that of all its equivalent wavevectors together. The modes nearest Γ also stand for the longer waves that the mesh misses, so their shares, and those of the lowest frequencies, depend on the mesh.", "Tunnelling between branches is in the conductivity, and is left out of the shares of the heat and of the medians.", "The heat capacity and the diffusivity too are the vibrations' alone.", "The supercells' electrons are smeared by 0.2 eV, which weakens any anomaly that comes from the Fermi surface.", "Wavevectors q are in the reciprocal axes of the conventional cell.", "The values leave out spin–orbit coupling.", "The remaining notes are on the crystal's structure and ground state.", "Without a U, r²SCAN can turn an insulating oxide or halide with moments into a metal.", "The magnetic orders were compared without spin–orbit coupling, which is strong on Ir, and can change which is lowest.", "r²SCAN can give a metal moments that are too large, or that the real one lacks, and can choose the wrong order."], "caution": "Some of these results are doubtful; see the notes after them.", "structure": {"cell": {"a": 5.744, "b": 5.744, "c": 9.919, "beta": 125.1}, "sites": [["Sr", "4e", 0.2566, 0.0278, 0.7511], ["Lu", "2a", 0, 0, 0], ["Ir", "2d", 0.5, 0, 0.5], ["O", "4e", 0.1993, 0.0107, 0.2626], ["O", "4e", 0.2641, 0.7068, 0.0327], ["O", "4e", 0.3287, 0.2301, 0.0338]], "relaxed_in": "r²SCAN", "starting_structure": "a calculated one from the Materials Project"}, "values": {"conductivity_W_per_m_K": 2.1, "conductivity_by_axis_W_per_m_K": {"a": 2.0, "b": 2.1, "c": 2.1}, "principal_conductivities_W_per_m_K": [2.0, 2.1, 2.2], "isotopically_pure_conductivity_W_per_m_K": 2.1, "conductivity_in_100_nm_grains_W_per_m_K": 1.8, "conductivity_by_axis_within_one_100_nm_grain_W_per_m_K": {"a": 1.8, "b": 1.8, "c": 1.8}, "frequency_below_which_heat_is_carried_in_100_nm_grains_cm-1": {"50%": 66, "90%": 194}, "percent_of_heat_by_the_lowest_three_branches_in_100_nm_grains": 57, "lattice_thermal_diffusivity_mm2_per_s": 0.72, "isochoric_heat_capacity_MJ_per_m3_K": 2.93, "heat_carriers": {"median_free_path_nm": 10, "median_speed_km_per_s": 2.6, "median_lifetime_ps": 3.6, "percent_of_heat_capacity_that_carries_half_the_heat": 0.69}, "frequency_below_which_heat_is_carried_cm-1": {"50%": 57, "90%": 173}, "percent_of_heat_by_frequency_cm-1": {"0 to 50": 42, "50 to 100": 29, "100 to 150": 16, "150 to 200": 5, "200 to 250": 1, "250 to 300": 1, "300 to 350": 2, "over 350": 5}, "percent_of_heat_by_branch": {"1": 21, "2": 19, "3": 23, "4": 2, "5": 3, "6": 1, "7 to 60": 30}, "modes_that_carry_the_most_heat": [{"branch": 3, "at": "q = (0, 1/9, 0)", "equivalent_wavevectors": 2, "frequency_cm-1": 35, "speed_km_per_s": 5.2, "lifetime_ps": 18, "percent_of_heat": 4.0}, {"branch": 3, "at": "q = (1/9, 0, 0)", "equivalent_wavevectors": 2, "frequency_cm-1": 43, "speed_km_per_s": 5.2, "lifetime_ps": 12, "percent_of_heat": 3.1}, {"branch": 3, "at": "q = (1/9, 0, −1/5)", "equivalent_wavevectors": 2, "frequency_cm-1": 41, "speed_km_per_s": 5.3, "lifetime_ps": 12, "percent_of_heat": 3.1}, {"branch": 3, "at": "q = (0, 1/9, 1/5)", "equivalent_wavevectors": 4, "frequency_cm-1": 57, "speed_km_per_s": 5.1, "lifetime_ps": 7.5, "percent_of_heat": 3.0}, {"branch": 3, "at": "q = (1/9, 1/9, −1/5)", "equivalent_wavevectors": 4, "frequency_cm-1": 55, "speed_km_per_s": 5.1, "lifetime_ps": 5.7, "percent_of_heat": 2.2}, {"branch": 3, "at": "q = (0, 0, 1/5)", "equivalent_wavevectors": 2, "frequency_cm-1": 48, "speed_km_per_s": 5.5, "lifetime_ps": 7.3, "percent_of_heat": 2.1}, {"branch": 3, "at": "q = (1/9, 1/9, 0)", "equivalent_wavevectors": 4, "frequency_cm-1": 57, "speed_km_per_s": 5.1, "lifetime_ps": 5.0, "percent_of_heat": 2.0}, {"branch": 1, "at": "q = (0, 1/9, 0)", "equivalent_wavevectors": 2, "frequency_cm-1": 18, "speed_km_per_s": 2.8, "lifetime_ps": 30, "percent_of_heat": 1.9}], "heat_capacity_weighted_anharmonic_linewidth_percent_of_frequency": 5.3, "cubic_forces_at_classical_thermal_displacements_percent_of_harmonic": 21, "four_phonon_percent_of_heat_carrying_phonons_scattering": 13, "tunnelling_percent_of_conductivity": 25}, "ground_state": {"method": "r²SCAN", "program": "dft", "energy_above_hull_meV_per_atom": 0, "magnetic_order": "ferromagnetic"}, "notes_on_the_results": {"notes": ["The direction of the lowest principal value lies 20° from a.", "The conductivity would be 11% higher without four-phonon scattering, and unchanged in the relaxation-time approximation.", "Our own correction for the longest sound waves, which phono3py's mesh samples poorly, gives 11% of the conductivity.", "The grains' walls are taken to scatter every phonon. The conductivity in grains includes 0.53 W/(m K) of tunnelling, which was calculated again with the walls' scattering added to the modes' widths. The values by axis within one grain include tunnelling.", "Tunnelling isn't calculated again for the mean values without four-phonon scattering and with one isotope of each element, but is held at 0.53 W/(m K).", "By the fitted force constants, the lowest optical mode at Γ is 80 cm⁻¹, with 36% of its kinetic energy on Sr, 33% on Lu, 21% on Ir and 11% on O; and the lowest mode of the waves that double the cell, at q = (0, 0, 1/2), is 53 cm⁻¹, moving the atoms mostly along a, with 31% of its kinetic energy on Lu, 30% on Sr, 25% on Ir and 14% on O. A mode can be low because its atoms are heavy, so these shares needn't show which atom is held most loosely.", "At 600 K its phonons are strongly damped. Heat then also shifts their frequencies, which is left out, and can change the value by a third or more.", "A separate calculation of its harmonic spectrum, by frozen waves, found no imaginary mode at its own wavevectors.", "The remaining notes are on the crystal's structure and ground state.", "The gap depends on the magnetic order: on the k-points of the final runs in r²SCAN, an order with opposed spins at +18.1 meV per Ir has a gap of about 0.3 eV, where the given order has none.", "Spin–orbit coupling takes the ground state's density of states at the Fermi level from 0.32 to 0.24 per eV per atom.", "By the formula's charges, its Ir has four 5d electrons, and in an octahedron spin–orbit coupling usually leaves such an ion with no moment (J = 0). So the real crystal may well have no moments on Ir, and no order of them. In our tests K₂OsBr₆ and Ba₂YIrO₆ kept their moments even with the coupling, though both are really non-magnetic (Warzanowski et al., doi:10.1103/PhysRevB.108.125120, 2023; and Hammerath et al., arXiv:1707.06027, 2017)."]}, "run_times": {"this_property": ["Drawing of randomly displaced supercells: 2 s on 4 vCPUs (AMD EPYC).", "r²SCAN single point, 74 runs (spin-polarised): from 43 s (60 atoms, 3×3×3 k-mesh) to 5.5 min (100 atoms, 36 k-points) on 16 vCPUs, summing to 2.6 h.", "phono3py and FourPhonon, phonon Boltzmann transport with three-phonon scattering and randomly sampled four-phonon processes, after a fit of force constants to given forces (20 atoms, 405 three-phonon q-points): 6.7 min on 16 vCPUs (AMD EPYC).", "Together these used 44 vCPU-hours."]}}